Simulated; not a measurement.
{"formula": "Cu2ZnSnS4", "space_group": "P-42c", "property": "large polarons", "method": {"name": "r²SCAN, by Fröhlich's model and Feynman's solution of it, from the band masses, the Born charges and the vibrations at Γ", "program": "dft", "known_error": "In our tests on six simple semiconductors and halides, the electrons' coupling lay within 20% of the value that follows from measurements in five (listed by Devreese, arXiv:cond-mat/0004497) and was half of it in CuCl (whose measured phonon we took from memory), and holes, edges of d or f bands and compounds of Pb, Bi or Po weren't tested."}, "notes": ["Spin–orbit coupling is left out. Where an edge is made of the levels of Sn, other than s levels, it can change that carrier's mass severalfold, and the other values change with the mass.", "Masses are in electron masses, at the polar phonons' energy from each band edge, and α is the Fröhlich coupling. The model leaves out short-range forces, which can trap a carrier whatever its α.", "The remaining notes are on the crystal's structure and ground state.", "r²SCAN puts Cu's and Ag's filled d levels too high, so such a compound's gap is typically 0.6 to 1.1 eV too narrow, and can close."], "caution": "Some of these results are doubtful; see the notes after them.", "structure": {"cell": {"a": 5.414, "c": 10.822}, "sites": [["Cu", "2b", 0.5, 0, 0.25], ["Cu", "2e", 0, 0, 0], ["Zn", "2f", 0.5, 0.5, 0], ["Sn", "2d", 0, 0.5, 0.25], ["S", "8n", 0.235, 0.2571, 0.6209]], "relaxed_in": "r²SCAN", "starting_structure": "a calculated one from the Open Quantum Materials Database"}, "values": {"electron_frohlich_coupling": 0.156, "electron_polaron_binding_meV": 5.5, "electron_polaron_mass_m_e": 0.13, "hole_frohlich_coupling": 0.356, "hole_polaron_binding_meV": 13, "hole_polaron_mass_m_e": 0.72, "mean_longitudinal_polar_phonon_meV": 36}, "ground_state": {"method": "r²SCAN", "program": "dft", "energy_above_hull_meV_per_atom": 3, "magnetic_order": "none"}, "notes_on_the_results": {"notes": ["ε∞ is 9.32 and ε₀ is 11.9, and 1/ε∞ − 1/ε₀, as a mean over directions, is 0.0229. The longitudinal polar modes that screen most lie between 32 and 44 meV.", "Electrons, at Γ: the conductivity mass is 0.13, and α uses ⟨√m⟩² = 0.12. Summed over the polar modes, α is 0.16, and with a mean phonon of 36 meV the length √(ħ/2mω) is 30.1 Å. The polaron is bound by 5.5 meV, and its mass is 0.13.", "Holes, at Γ: the conductivity mass is 0.67, and α uses ⟨√m⟩² = 0.64. Summed over the polar modes, α is 0.36, and with a mean phonon of 36 meV the length √(ħ/2mω) is 13.0 Å. The polaron is bound by 12.7 meV, and its mass is 0.72. By direction and band, the masses run from about 0.13 to 1.1 or more, so one mass stands for them only roughly.", "Each band within 0.12 eV of an edge is calculated out to 0.4 Å⁻¹ from it, and interpolated smoothly between the calculated directions. The conductivity mass is from the carriers' mean squared speed in those bands, by Boltzmann's weights. Their kT is set to two fifths of the phonons' energy, so that a parabolic band's current would be carried at that energy.", "For the coupling and the range of masses, a band is taken as a parabola in each direction, which understates α and the polaron's mass where it flattens further out. Where it doesn't reach the phonons' energy, the parabola is fitted where it comes nearest to that, and is rough. In the coupling, a split-off band counts by its Boltzmann factor at 300 K, or is left out if it's over 0.04 eV away and flat in some direction. A polaron's mass is the conductivity mass times the factor that Feynman's whole solution gives for the ellipsoid that best fits its band.", "With so narrow a calculated gap, ε∞ and a light band's mass can be far off, and the polarons' values with them."]}, "run_times": {"this_property": ["r²SCAN DFPT Γ-point phonons, permittivity and Born charges with their ground state (16 atoms, 128 k-points, further k-points of its own for the field's response): 3.6 min on 16 vCPUs (Intel Xeon).", "r²SCAN single point with band energies (16 atoms, 64 k-points, bands at 49 k-points): 23 s on 16 vCPUs (Intel Xeon).", "r²SCAN single point with band energies (16 atoms, 64 k-points, bands at 169 k-points): 3.8 min on 4 vCPUs (Intel Xeon).", "Together these used 79 vCPU-minutes."]}}